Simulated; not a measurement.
{"formula": "Bi4SnS7", "space_group": "P-3m1", "property": "relaxed structure and formation energy", "method": {"name": "r²SCAN+rVV10", "program": "dft", "known_error": "On layered crystals in our tests, it missed measured formation enthalpies by 0.08 eV per atom and volumes by 1.9% on average. Its competing phases and elements may have used any of our builds. Put on one zero, their energies agreed within 0.13 meV per atom in nine of ten, but about one magnetic run in fifty ended in another state."}, "notes": ["The values with spin–orbit coupling rest on a further run, with no atom moved. All the others leave it out. In our tests on four compounds of Pb, formation energies lay 0.12 eV per atom below measured enthalpies on average without the coupling, and 0.03 below with it.", "The hull is built from a list of measured and predicted phases of these elements, in the same method. Most of those were relaxed by a learned potential and then loosely by DFT, which in a few left the potential's cell as it was.", "Without spin–orbit coupling, which lowers free atoms of Tl, Pb, Bi and Po, the cohesive energy is too high.", "A label such as Bi1 counts that element's sites, in the structure's order.", "The formation energy is relative to rhombohedral Bi, grey Sn and orthorhombic S₈.", "Its two gaps alone don't show whether spin–orbit coupling has inverted the bands.", "Without spin–orbit coupling, the gap in r²SCAN+rVV10 of a compound of Pb, Bi or Po can be far wider than the real one, as it is in PbTe and Bi₂Te₃.", "With spin–orbit coupling a gap in r²SCAN+rVV10 is usually too narrow, unless the bands are inverted, so it needn't be nearer the real one than the gap without."], "structure": {"cell": {"a": 4.027, "c": 22.076}, "sites": [["Bi", "2d", "1/3", "2/3", 0.1619], ["Bi", "2d", "1/3", "2/3", 0.4158], ["Sn", "1a", 0, 0, 0], ["S", "1b", 0, 0, 0.5], ["S", "2c", 0, 0, 0.2261], ["S", "2d", "1/3", "2/3", 0.6489], ["S", "2d", "1/3", "2/3", 0.9234]], "relaxed_in": "r²SCAN+rVV10", "before_relaxation": {"source": "a calculated one, made by putting other elements into a structure from the Materials Project or the Crystallography Open Database and relaxing it with the learned potential PET-OMat", "space_group": "P-3m1", "cell": {"a": 4.076, "c": 23.59}, "sites": [["Bi", "2d", "1/3", "2/3", 0.1514], ["Bi", "2d", "1/3", "2/3", 0.4214], ["Sn", "1a", 0, 0, 0], ["S", "1b", 0, 0, 0.5], ["S", "2c", 0, 0, 0.2118], ["S", "2d", "1/3", "2/3", 0.6393], ["S", "2d", "1/3", "2/3", 0.9288]]}}, "values": {"formation_energy_eV_per_atom": -0.423, "energy_above_hull_meV_per_atom": 42, "cohesive_energy_eV_per_atom": 3.36, "band_gap_eV": 0.79, "gap_is_direct": false, "least_direct_gap_eV": 0.84, "density_g_per_cm3": 6.32, "volume_Å3_per_atom": 25.83, "magnetic_order": "none", "formation_energy_with_spin_orbit_eV_per_atom": -0.318, "band_gap_with_spin_orbit_eV": 0.26, "least_direct_gap_with_spin_orbit_eV": 0.35, "dimensions_of_bonding": 2, "is_polar": false, "nearest_neighbours_Å": {"Bi–S": 2.72, "Sn–S": 2.88}, "neighbours": {"Bi1 and Bi2": "6 S at 2.72 to 2.99 Å [BiS₆ octahedron, angles 85 to 95°]", "Sn": "6 S at 2.88 Å [SnS₆ octahedron]", "S1": "6 Bi at 2.98 Å", "S2 and S3": "3 Bi at 2.72 to 2.73 Å", "S4": "3 Sn at 2.88 Å and 3 Bi at 2.99 Å"}, "lowest_mixture_of_other_formulas": [{"formula": "Bi2S3", "space_group": "Pnma", "share_of_atoms": 0.833, "formation_energy_eV_per_atom": -0.454, "structure_is_from": "the Materials Project"}, {"formula": "SnS", "space_group": "Pnma", "share_of_atoms": 0.167, "formation_energy_eV_per_atom": -0.522, "structure_is_from": "the Materials Project"}], "energy_above_that_mixture_meV_per_atom": 42}, "notes_on_the_results": {"notes": ["DFT reaches this structure both by itself and after a learned potential has taken the relaxation's first steps. No distortion of lower symmetry was looked for, except any that an order of spins or orbitals brings, so the crystal may be unstable against one.", "Through its 6 S, Bi1 shares edges with 6 Bi and 3 Sn, and corners with 3 Sn. Through its 6 S, Bi2 shares edges with 9 Bi, and corners with 3 Bi (Bi–S–Bi 180°). Through its 6 S, Sn shares edges with 6 Bi and 6 Sn, and corners with 6 Bi.", "The strongest bonds, judged by their lengths, form layers, and the shortest contact between those is S–S at 3.61 Å.", "Another structure of this formula, one built by analogy with a form of SnSb₄S₇, in space group P2_1/m, lies 16 meV per atom below the crystal. That structure has a formation energy of −0.439 eV per atom and 25.4 Å³ per atom, and is listed with 24 atoms in its primitive cell. On its own mesh of k-points, that structure's gap is 0.9 eV in r²SCAN+rVV10 (a full calculation, which looks between those k-points, may find it up to 1 eV narrower, or closed).", "No moments survive from a start with parallel spins.", "The band gap is indirect, from a point near k = (0.32, 0, 0.22) to A. The least direct gap lies at A. Here k is in the reciprocal axes of the conventional cell."]}, "run_times": {"relaxation_and_ground_state": ["The learned potential PET-MAD, first guess at the structure, which DFT may not use (12 atoms): 10 s on 4 vCPUs (Intel Xeon).", "r²SCAN+rVV10 single point, 3 runs (12 atoms, 36 k-points): from 7 s to 12 s (both of those: spin-polarised) on 4 vCPUs, summing to 27 s.", "r²SCAN+rVV10 relaxation, 4 runs (12 atoms): from 6 s (36 k-points, 2 steps) to 14 s (162 k-points, 2 steps) on 4 vCPUs, summing to 44 s.", "r²SCAN+rVV10 single point with band energies, 2 runs (12 atoms, 144 k-points): 6 s (bands at 31 k-points) and 12 s (bands at 72 k-points) on 16 vCPUs (AMD EPYC).", "r²SCAN+rVV10+SOC single point with band energies, 2 runs (12 atoms, 36 k-points): 10 s (bands at 9 k-points) and 14 s (with a search for the band edges over many further k-points) on 16 vCPUs (AMD EPYC).", "Together these used 17 vCPU-minutes."]}}